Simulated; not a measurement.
{"formula": "Sc4AsPSe2", "space_group": "P2/m", "property": "optical response and colour of a metal", "method": {"name": "r²SCAN", "program": "dft", "known_error": "In our tests on 21 metals, its reflectance near 633 nm missed the measured one by 4 percentage points in the median, but by 19 to 28 in copper, TiN and AuAl₂, and in an earlier test by 38 in VN."}, "notes": ["The spectrum is that of independent particles, without local fields or spin–orbit coupling. The free electrons' damping isn't calculated, but taken as 0.1 eV. The transitions between bands are smeared by 0.1 eV, and their lifetimes, which would smooth peaks and dips, are left out.", "A reflectance is a flat surface's at normal incidence, and the colour is that of its mirror reflection in daylight. They and ε are means over polarisations. The film is free-standing and has that mean ε, and the sunlight is AM1.5G. The sphere is far smaller than the wavelength, and a value for a range is a mean over photon energy.", "The lowest plasmon is taken as the first energy at which ε₁ rises through zero with an ε₂ under 2, or under 5 if that zero is sharp. The strongest peak of energy loss can lie far higher."], "values": {"unscreened_plasma_energy_of_free_electrons_eV": 4.27, "least_unscreened_plasma_energy_over_polarisations_eV": 3.59, "polarisation_of_plasmon_and_onset": "in the direction in which the crystal conducts best", "lowest_plasmon_eV": 1.46, "interband_onset_eV": null, "width_of_clear_window_above_plasmon_eV": 0.0, "reflectance_percent": {"450 nm": 33, "550 nm": 28, "633 nm": 26, "650 nm": 25}, "permittivity_at_633_nm": {"ε1": 5.6, "ε2": 5.3}, "interband_ε2": {"0.5 eV": 3.6, "0.75 eV": 2.0, "1 eV": 7.9, "1.25 eV": 4.7, "1.5 eV": 3.3, "2 eV": 5.2, "3 eV": 7.9, "5 eV": 9.9}, "colour_CIELAB": {"L*": 60, "a*": -1, "b*": -6, "C*": 6}, "sunlight_absorbed_by_an_opaque_piece_percent": 60, "daylight_through_a_10_nm_film_percent": 53, "width_of_hyperbolic_range_eV": 0.0, "absorption_of_a_small_sphere_in_water_um2_per_um3": {"400 to 700 nm": 12, "700 to 1350 nm": 16}, "mean_interband_ε2_from_800_to_2500_nm": 4.2}, "structure": {"cell": {"a": 6.629, "b": 3.824, "c": 6.706, "beta": 109.19}, "sites": [["Sc", "2m", 0.2633, 0, 0.7718], ["Sc", "2n", 0.2502, 0.5, 0.2318], ["As", "1a", 0, 0, 0], ["P", "1e", 0.5, 0.5, 0], ["Se", "1f", 0, 0.5, 0.5], ["Se", "1g", 0.5, 0, 0.5]], "relaxed_in": "r²SCAN", "starting_structure": "a calculated one from the Alexandria database"}, "ground_state": {"method": "r²SCAN", "program": "dft", "energy_above_hull_meV_per_atom": 11, "magnetic_order": "none"}, "notes_on_the_results": {"notes": ["The free electrons' plasma energy is 4.27 eV (4.6 along b, 4.5 along a and 3.6 perpendicular to the ab plane). The plasmon is given for light polarised in the direction in which the crystal conducts best. With the transitions between bands, the lowest plasmon lies at 1.46 eV, where that polarisation's ε₁ rises through zero and ε₂, with the free electrons' part, is 2.4. With such a loss a zero counts only if its width is under a fifth of its energy, and this one's width is 0.22 eV, which depends on the assumed damping.", "Up to 8 eV, the mean ε₂ of the transitions between bands has local peaks of 7.5 at 1.0 eV and 9.9 at 5.0 eV. For light polarised in the direction in which the crystal conducts best, the ε₂ of the transitions between bands is already over 1 at 0.3 eV, the lowest energy that is looked at, so no onset is given. It is over 1 at the plasmon, so no clear window, in which it would stay under 1, opens there.", "At 633 nm, depending on the polarisation, the reflectance runs from 24 to 29%, a contrast of 5 points.", "Between 0.5 and 5 eV, a small sphere of it in water absorbs with its most prominent peak at 1.32 eV, where its cross-section for each volume is 34 μm² per μm³ and ε is −3.1 + 2.8i for the polarisation that absorbs most. The sphere's plasmon needs ε₁ near −3.5 and a small ε₂.", "From 5.54 eV to 6.56 eV, ε₁ is negative for one polarisation and positive for another, and that is the widest of several such stretches. But to count as hyperbolic it has to be larger in size than ε₂ in both, and no such range is 0.05 eV wide. Within that stretch it comes nearest at 6.31 eV, where ε is −0.83 + 5.5i along a and 0.90 + 6.0i perpendicular to the ab plane."]}, "run_times": {"this_property": ["r²SCAN single point with independent-particle optics (8 atoms, 384 k-points, 192-point k-mesh for the optics, 116 bands, k·p interpolation between the k-points): 1.7 min on 4 vCPUs (AMD EPYC)."]}}